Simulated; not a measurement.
{"formula": "LiSrSeCl", "space_group": "R-3m", "property": "refractive index and optical absorption", "method": {"name": "r²SCAN+rVV10 by independent particles, moved to HSE06's gap, without excitons, local fields, phonons or spin–orbit coupling", "program": "dft", "known_error": "In our tests on 54 crystals with direct gaps over 1.2 eV, it missed the refractive index measured below the gap by 3% on average, while Abbe numbers were about a quarter too high, and absorption near the edge was often only half the measured."}, "notes": ["Local fields would lower the index and the absorption most for light polarised perpendicular to its layers. In our tests on four layered semiconductors, that index less the one within the layers was 0.2 to 0.6 too high, so a large birefringence may be half the real one, and a small one many times too small or of the wrong sign.", "The remaining notes are on the crystal's structure and ground state.", "The gap in r²SCAN+rVV10 is typically 20 to 30% too narrow, by our tests."], "caution": "Some of these results are doubtful; see the notes after them.", "structure": {"cell": {"a": 4.409, "c": 36.225}, "sites": [["Li", "6c", 0, 0, 0.1903], ["Sr", "6c", 0, 0, 0.4028], ["Se", "6c", 0, 0, 0.1197], ["Cl", "6c", 0, 0, 0.3007]], "relaxed_in": "r²SCAN+rVV10", "starting_structure": "a calculated one from the Alexandria database"}, "values": {"refractive_index_at_long_wavelengths": 1.94, "electronic_permittivity": 3.76, "refractive_index_at_589_nm": 2.0, "refractive_index_at_589_nm_by_polarisation": {"across c": 2.01, "along c": 1.98}, "birefringence_at_long_wavelengths": 0.026, "birefringence_at_589_nm": 0.031, "abbe_number": 22, "onset_of_direct_absorption_at_1_per_μm_eV": 4.57, "onset_above_band_gap_eV": 0.16, "onset_of_direct_absorption_at_10_per_μm_eV": 5.0, "direct_absorption_at_589_nm_per_μm": 0, "efficiency_of_an_ideal_solar_cell_0.5_μm_thick_by_direct_absorption_percent": 0.0}, "ground_state": {"method": "r²SCAN+rVV10", "program": "dft", "energy_above_hull_meV_per_atom": 70, "magnetic_order": "none"}, "notes_on_the_results": {"notes": ["Every transition is moved up by 0.41 eV, which makes the least direct gap 4.54 eV, as in HSE06. The band gap in HSE06 is 4.41 eV, and without phonons nothing is absorbed between the two.", "The transition across r²SCAN+rVV10's least direct gap, at Γ, is allowed: its Kane energy 2|p|²/m is 6.07 eV, as a mean over polarisations (9.1 across c and 0.00 along c). That is summed over the 2 transitions within about 0.03 eV of the lowest.", "Some polarisation reaches 1 per μm at 4.55 eV, and at 4.80 eV all of them do, a spread of 0.24 eV. By axis, it is first reached at 4.55 eV across c and 4.80 eV along c.", "Up to 12 eV, the mean ε₂, smoothed by 0.1 eV, has peaks of 6.2 at 5.5 eV and 6.1 at 7.0 eV.", "Spin–orbit coupling, which is left out, narrows the least direct gap by 0.13 eV, and may move the onsets by as much.", "The onsets share the error of HSE06's gap. In our tests on crystals other than halides to which it gave 4 to 6 eV, HSE06 missed 14 measured band gaps by 0.4 eV on average, nearly always too narrow, and 28 edges of absorption by as much, either way."]}, "run_times": {"this_property": ["HSE06 single point with band energies (8 atoms, 49 k-points, bands at 4 k-points): 13 s on 16 vCPUs (AMD EPYC).", "r²SCAN+rVV10 single point with independent-particle optics (8 atoms, 100 k-points, 84 bands, k·p interpolation between the k-points): 45 s on 4 vCPUs (Intel Xeon).", "r²SCAN+rVV10 single point with independent-particle optics (8 atoms, 100 k-points, 1 k-point for the optics, 29 empty bands): 25 s on 4 vCPUs (Intel Xeon).", "Together these used 8.1 vCPU-minutes."]}}